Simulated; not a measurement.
{"series": "Ions by the loss of X from ZrF3X, in the gas", "what_changes": "the ligand X", "about": "These values are gathered from the members' own records, and the series may have further members that aren't given here. A pair of members is compared in the methods that have both. The methods disagree on it if two put it in opposite orders, each by more than any stated margin, and it's otherwise too close to tell if one is within that margin. Signs are counted likewise. A percentage is null where the mean size is within the margin. Agreement between methods doesn't show that they're right.", "quantities": [{"quantity": "the threshold at 0 K of dissociative attachment, with the electron on what is lost, in eV", "methods_and_checks": ["A threshold is the least energy that an electron has to bring for the parts at rest, with no barrier or resonance calculated, and a negative one means that the step gives out energy. Single points in PySCF, in a triple-zeta basis with diffuse functions (quadruple zeta for CCSD(T)), on ωB97X-D3(BJ) structures, with a shared spin–orbit shift and, unless the value is vertical, zero-point energy. A member may never have been made. Each ion has the lowest form that any start reached. Other isomers weren't searched for, and may lie lower. Thresholds of attachment aren't checked against measurements."], "members": [{"member": "e⁻ + ZrCpF3 → ZrF3 + Cp⁻ (X = Cp)", "ωB97M-V": 2.41, "PBE0-D3(BJ)": 2.36, "r²SCAN-D4": 2.32, "B2GP-PLYP-D3(BJ)": 2.48}, {"member": "e⁻ + ZrHF3 → ZrF3 + H⁻ (X = H)", "ωB97M-V": 2.39, "PBE0-D3(BJ)": 2.42, "r²SCAN-D4": 2.36, "B2GP-PLYP-D3(BJ)": 2.55, "CCSD(T)": 2.43}, {"member": "e⁻ + ZrMeF3 → ZrF3 + CH3⁻ (X = Me)", "ωB97M-V": 3.12, "PBE0-D3(BJ)": 3.16, "r²SCAN-D4": 3.1, "B2GP-PLYP-D3(BJ)": 3.17, "CCSD(T)": 3.09}, {"member": "e⁻ + ZrF4 → ZrF3 + F⁻ (X = F)", "ωB97M-V": 3.37, "PBE0-D3(BJ)": 3.35, "r²SCAN-D4": 3.42, "B2GP-PLYP-D3(BJ)": 3.35, "CCSD(T)": 3.41}, {"member": "e⁻ + ZrF3Cl → ZrF3 + Cl⁻ (X = Cl)", "ωB97M-V": 1.5, "PBE0-D3(BJ)": 1.52, "r²SCAN-D4": 1.55, "B2GP-PLYP-D3(BJ)": 1.59, "CCSD(T)": 1.56}, {"member": "e⁻ + ZrF3(NH2) → ZrF3 + NH2⁻ (X = NH2, amido)", "ωB97M-V": 3.69, "PBE0-D3(BJ)": 3.71, "r²SCAN-D4": 3.66, "B2GP-PLYP-D3(BJ)": 3.71, "CCSD(T)": 3.65}, {"member": "e⁻ + ZrF3(NMe2) → ZrF3 + NMe2⁻ (X = NMe2, dimethylamido)", "ωB97M-V": 3.38, "PBE0-D3(BJ)": 3.36, "r²SCAN-D4": 3.28, "B2GP-PLYP-D3(BJ)": 3.5, "CCSD(T)": 3.45}, {"member": "e⁻ + ZrF3(OH) → ZrF3 + OH⁻ (X = OH, hydroxo)", "ωB97M-V": 3.83, "PBE0-D3(BJ)": 3.81, "r²SCAN-D4": 3.8, "B2GP-PLYP-D3(BJ)": 3.82, "CCSD(T)": 3.81}], "agreement": {"margin": 0.05, "all methods": {"on_each_member's_sign": {"agree": 8, "disagree": 0}, "on_each_pair's_order": {"agree": 26, "disagree": 1, "too_close_to_tell": 1}}, "PBE0-D3(BJ) against ωB97M-V": {"on_each_member's_sign": {"agree": 8, "disagree": 0}, "on_each_pair's_order": {"agree": 26, "disagree": 0, "too_close_to_tell": 2}, "mean_difference": 0.0, "mean_absolute_difference_as_percent_of_the_mean_size": 0.9, "mean_absolute_difference_in_changes_between_members_as_percent_of_their_mean_size": 4.0}, "r²SCAN-D4 against ωB97M-V": {"on_each_member's_sign": {"agree": 8, "disagree": 0}, "on_each_pair's_order": {"agree": 26, "disagree": 0, "too_close_to_tell": 2}, "mean_difference": -0.025, "mean_absolute_difference_as_percent_of_the_mean_size": 1.7, "mean_absolute_difference_in_changes_between_members_as_percent_of_their_mean_size": 6.9}, "B2GP-PLYP-D3(BJ) against ωB97M-V": {"on_each_member's_sign": {"agree": 8, "disagree": 0}, "on_each_pair's_order": {"agree": 26, "disagree": 0, "too_close_to_tell": 2}, "mean_difference": 0.06, "mean_absolute_difference_as_percent_of_the_mean_size": 2.3, "mean_absolute_difference_in_changes_between_members_as_percent_of_their_mean_size": 8.2}, "CCSD(T) against ωB97M-V": {"on_each_member's_sign": {"agree": 7, "disagree": 0}, "on_each_pair's_order": {"agree": 20, "disagree": 0, "too_close_to_tell": 1}, "mean_difference": 0.0171, "mean_absolute_difference_as_percent_of_the_mean_size": 1.4, "mean_absolute_difference_in_changes_between_members_as_percent_of_their_mean_size": 5.8}}}, {"quantity": "the threshold at 0 K of dissociative ionisation, in eV", "methods_and_checks": ["A threshold is the least energy that an electron has to bring for the parts at rest, with no barrier or resonance calculated, and a negative one means that the step gives out energy. Single points in PySCF, in a triple-zeta basis with diffuse functions (quadruple zeta for CCSD(T)), on ωB97X-D3(BJ) structures, with a shared spin–orbit shift and, unless the value is vertical, zero-point energy. A member may never have been made. Each ion has the lowest form that any start reached. Other isomers weren't searched for, and may lie lower. The check that follows covers only the members that are marked as within it. On 16 measured thresholds of dissociative ionisation (of halomethanes, three hydrides and three carbonyls), ωB97M-V is off by a mean of 0.25 eV (2.1%), which passes the limit of 3% that was set beforehand, as do its trends."], "members": [{"member": "e⁻ + ZrCpF3 → ZrF3⁺ + Cp + 2 e⁻ (X = Cp)", "ωB97M-V": 12.08, "PBE0-D3(BJ)": 12.01, "r²SCAN-D4": 11.87, "B2GP-PLYP-D3(BJ)": 12.25}, {"member": "e⁻ + ZrHF3 → ZrF3⁺ + H + 2 e⁻ (X = H)", "ωB97M-V": 11.04, "PBE0-D3(BJ)": 10.92, "r²SCAN-D4": 10.9, "B2GP-PLYP-D3(BJ)": 11.0, "CCSD(T)": 11.09}, {"member": "e⁻ + ZrMeF3 → ZrF3⁺ + CH3 + 2 e⁻ (X = Me)", "ωB97M-V": 11.06, "PBE0-D3(BJ)": 11.0, "r²SCAN-D4": 10.82, "B2GP-PLYP-D3(BJ)": 11.06, "CCSD(T)": 11.08}, {"member": "e⁻ + ZrF4 → ZrF3⁺ + F + 2 e⁻ (X = F)", "ωB97M-V": 14.59, "PBE0-D3(BJ)": 14.49, "r²SCAN-D4": 14.56, "B2GP-PLYP-D3(BJ)": 14.65, "CCSD(T)": 14.69}, {"member": "e⁻ + ZrF3Cl → ZrF3⁺ + Cl + 2 e⁻ (X = Cl)", "ωB97M-V": 12.97, "PBE0-D3(BJ)": 12.96, "r²SCAN-D4": 12.97, "B2GP-PLYP-D3(BJ)": 13.03, "CCSD(T)": 13.02}, {"member": "e⁻ + ZrF3(NH2) → ZrF3⁺ + NH2 + 2 e⁻ (X = NH2, amido)", "ωB97M-V": 12.24, "PBE0-D3(BJ)": 12.17, "r²SCAN-D4": 12.05, "B2GP-PLYP-D3(BJ)": 12.3, "CCSD(T)": 12.31}, {"member": "e⁻ + ZrF3(NMe2) → ZrF3⁺ + NMe2 + 2 e⁻ (X = NMe2, dimethylamido)", "ωB97M-V": 11.73, "PBE0-D3(BJ)": 11.67, "r²SCAN-D4": 11.53, "B2GP-PLYP-D3(BJ)": 11.9, "CCSD(T)": 11.9}, {"member": "e⁻ + ZrF3(OH) → ZrF3⁺ + OH + 2 e⁻ (X = OH, hydroxo)", "ωB97M-V": 13.42, "PBE0-D3(BJ)": 13.3, "r²SCAN-D4": 13.27, "B2GP-PLYP-D3(BJ)": 13.5, "CCSD(T)": 13.53}], "agreement": {"margin": 0.05, "all methods": {"on_each_member's_sign": {"agree": 8, "disagree": 0}, "on_each_pair's_order": {"agree": 26, "disagree": 1, "too_close_to_tell": 1}}, "PBE0-D3(BJ) against ωB97M-V": {"on_each_member's_sign": {"agree": 8, "disagree": 0}, "on_each_pair's_order": {"agree": 27, "disagree": 0, "too_close_to_tell": 1}, "mean_difference": -0.0762, "mean_absolute_difference_as_percent_of_the_mean_size": 0.6, "mean_absolute_difference_in_changes_between_members_as_percent_of_their_mean_size": 2.9}, "r²SCAN-D4 against ωB97M-V": {"on_each_member's_sign": {"agree": 8, "disagree": 0}, "on_each_pair's_order": {"agree": 27, "disagree": 0, "too_close_to_tell": 1}, "mean_difference": -0.145, "mean_absolute_difference_as_percent_of_the_mean_size": 1.2, "mean_absolute_difference_in_changes_between_members_as_percent_of_their_mean_size": 6.9}, "B2GP-PLYP-D3(BJ) against ωB97M-V": {"on_each_member's_sign": {"agree": 8, "disagree": 0}, "on_each_pair's_order": {"agree": 26, "disagree": 0, "too_close_to_tell": 2}, "mean_difference": 0.07, "mean_absolute_difference_as_percent_of_the_mean_size": 0.6, "mean_absolute_difference_in_changes_between_members_as_percent_of_their_mean_size": 5.9}, "CCSD(T) against ωB97M-V": {"on_each_member's_sign": {"agree": 7, "disagree": 0}, "on_each_pair's_order": {"agree": 20, "disagree": 0, "too_close_to_tell": 1}, "mean_difference": 0.0814, "mean_absolute_difference_as_percent_of_the_mean_size": 0.7, "mean_absolute_difference_in_changes_between_members_as_percent_of_their_mean_size": 3.7}}}, {"quantity": "the threshold at 0 K of dissociative attachment, with the electron on what remains, in eV", "methods_and_checks": ["A threshold is the least energy that an electron has to bring for the parts at rest, with no barrier or resonance calculated, and a negative one means that the step gives out energy. Single points in PySCF, in a triple-zeta basis with diffuse functions (quadruple zeta for CCSD(T)), on ωB97X-D3(BJ) structures, with a shared spin–orbit shift and, unless the value is vertical, zero-point energy. A member may never have been made. Each ion has the lowest form that any start reached. Other isomers weren't searched for, and may lie lower. Thresholds of attachment aren't checked against measurements."], "members": [{"member": "e⁻ + ZrCpF3 → ZrF3⁻ + Cp (X = Cp)", "ωB97M-V": 3.18, "PBE0-D3(BJ)": 3.19, "r²SCAN-D4": 3.19, "B2GP-PLYP-D3(BJ)": 3.3}, {"member": "e⁻ + ZrHF3 → ZrF3⁻ + H (X = H)", "ωB97M-V": 2.15, "PBE0-D3(BJ)": 2.11, "r²SCAN-D4": 2.22, "B2GP-PLYP-D3(BJ)": 2.04, "CCSD(T)": 2.03}, {"member": "e⁻ + ZrMeF3 → ZrF3⁻ + CH3 (X = Me)", "ωB97M-V": 2.16, "PBE0-D3(BJ)": 2.19, "r²SCAN-D4": 2.14, "B2GP-PLYP-D3(BJ)": 2.1, "CCSD(T)": 2.03}, {"member": "e⁻ + ZrF4 → ZrF3⁻ + F (X = F)", "ωB97M-V": 5.7, "PBE0-D3(BJ)": 5.68, "r²SCAN-D4": 5.88, "B2GP-PLYP-D3(BJ)": 5.69, "CCSD(T)": 5.63}, {"member": "e⁻ + ZrF3Cl → ZrF3⁻ + Cl (X = Cl)", "ωB97M-V": 4.08, "PBE0-D3(BJ)": 4.14, "r²SCAN-D4": 4.29, "B2GP-PLYP-D3(BJ)": 4.08, "CCSD(T)": 3.96}, {"member": "e⁻ + ZrF3(NH2) → ZrF3⁻ + NH2 (X = NH2, amido)", "ωB97M-V": 3.35, "PBE0-D3(BJ)": 3.35, "r²SCAN-D4": 3.37, "B2GP-PLYP-D3(BJ)": 3.34, "CCSD(T)": 3.25}, {"member": "e⁻ + ZrF3(NMe2) → ZrF3⁻ + NMe2 (X = NMe2, dimethylamido)", "ωB97M-V": 2.83, "PBE0-D3(BJ)": 2.86, "r²SCAN-D4": 2.85, "B2GP-PLYP-D3(BJ)": 2.95, "CCSD(T)": 2.84}, {"member": "e⁻ + ZrF3(OH) → ZrF3⁻ + OH (X = OH, hydroxo)", "ωB97M-V": 4.52, "PBE0-D3(BJ)": 4.49, "r²SCAN-D4": 4.59, "B2GP-PLYP-D3(BJ)": 4.54, "CCSD(T)": 4.47}], "agreement": {"margin": 0.05, "all methods": {"on_each_member's_sign": {"agree": 8, "disagree": 0}, "on_each_pair's_order": {"agree": 26, "disagree": 1, "too_close_to_tell": 1}}, "PBE0-D3(BJ) against ωB97M-V": {"on_each_member's_sign": {"agree": 8, "disagree": 0}, "on_each_pair's_order": {"agree": 27, "disagree": 0, "too_close_to_tell": 1}, "mean_difference": 0.005, "mean_absolute_difference_as_percent_of_the_mean_size": 0.8, "mean_absolute_difference_in_changes_between_members_as_percent_of_their_mean_size": 2.9}, "r²SCAN-D4 against ωB97M-V": {"on_each_member's_sign": {"agree": 8, "disagree": 0}, "on_each_pair's_order": {"agree": 27, "disagree": 0, "too_close_to_tell": 1}, "mean_difference": 0.07, "mean_absolute_difference_as_percent_of_the_mean_size": 2.1, "mean_absolute_difference_in_changes_between_members_as_percent_of_their_mean_size": 6.6}, "B2GP-PLYP-D3(BJ) against ωB97M-V": {"on_each_member's_sign": {"agree": 8, "disagree": 0}, "on_each_pair's_order": {"agree": 26, "disagree": 0, "too_close_to_tell": 2}, "mean_difference": 0.00875, "mean_absolute_difference_as_percent_of_the_mean_size": 1.6, "mean_absolute_difference_in_changes_between_members_as_percent_of_their_mean_size": 6.4}, "CCSD(T) against ωB97M-V": {"on_each_member's_sign": {"agree": 7, "disagree": 0}, "on_each_pair's_order": {"agree": 20, "disagree": 0, "too_close_to_tell": 1}, "mean_difference": -0.0829, "mean_absolute_difference_as_percent_of_the_mean_size": 2.4, "mean_absolute_difference_in_changes_between_members_as_percent_of_their_mean_size": 3.7}}}]}